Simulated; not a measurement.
{"series": "Exchange of hydroxide, oxide or water for C₃H₄O₄, to give M(IV) with 1 × malonate, at a net charge of +2", "what_changes": "the element M", "about": "These values are gathered from the members' own records, and the series may have further members that aren't given here. A pair of members is compared in the methods that have both. The methods disagree on it if two put it in opposite orders, each by more than any stated margin, and it's otherwise too close to tell if one is within that margin. Signs are counted likewise. A percentage is null where the mean size is within the margin. Agreement between methods doesn't show that they're right.", "quantities": [{"quantity": "log₁₀ K of exchange, with 12 outer waters", "methods_and_checks": ["Single points in def2-TZVPD and SMD water, with any CCSD(T) in a local approximation (DLPNO) and near its basis limit, on B3LYP-D4's structures and vibrations of the lowest forms that a learned potential proposed, at 25 °C. Any CCSD(T) has ωB97M-V's outer waters. All methods share their arrangements, which scatter by about 6 kJ/mol a solute, so small differences between members may be chance. We found too few measured constants of this sort to check it. As a rough guide, this is the check of our binding constants. Against 553 binding constants that were measured, or follow from measured constants, ωB97M-V's values with 12 outer waters were 2.5 powers of ten off on average (50% of their mean size), with a mean error of +1.8.", {"for": ["Ti"], "about": "The local approximation can err more for a metal's oxo ions than for other species. On seven such reactions it was within 0.04 eV of canonical CCSD(T) for four, and off by 1.0, 2.2 and 2.3 powers of ten for the rest, the last being for HMnO₄'s pKa with no outer waters, which it puts at −2.0 against the canonical −4.3 (about 50% off)."}], "members": [{"member": "Ti", "note": "[TiO(H₂O)₅]²⁺ + C₃H₄O₄ ⇌ [TiO(C₃H₄O₄)(H₂O)₄]²⁺ + H₂O.", "ωB97M-V": 1.0, "PBE0-D3(BJ)": 0.2, "r²SCAN-D4": 0.2}, {"member": "Zr", "note": "[Zr(OH)₂(H₂O)₆]²⁺ + C₃H₄O₄ ⇌ [Zr(C₃H₃O₄)(OH)(H₂O)₄]²⁺ + 3 H₂O.", "ωB97M-V": 2.8, "PBE0-D3(BJ)": 7.1, "r²SCAN-D4": 3.6, "CCSD(T)": 3.7}, {"member": "Hf", "note": "[Hf(OH)₂(H₂O)₆]²⁺ + C₃H₄O₄ ⇌ [Hf(C₃H₂O₄)(H₂O)₆]²⁺ + 2 H₂O.", "ωB97M-V": 10.8, "PBE0-D3(BJ)": 11.2, "r²SCAN-D4": 10.1}]}, {"quantity": "log₁₀ K of exchange, with no outer waters", "methods_and_checks": ["Single points in def2-TZVPD and SMD water, with any CCSD(T) in a local approximation (DLPNO) and near its basis limit, on B3LYP-D4's structures and vibrations of the lowest forms that a learned potential proposed, at 25 °C. Each species' form was chosen by ωB97M-V, allowing for outer waters, and so needn't be its lowest without them, or in another method. We found too few measured constants of this sort to check it. As a rough guide, this is the check of our binding constants. Against 553 binding constants that were measured, or follow from measured constants, ωB97M-V's values with no outer waters were 9.3 powers of ten off on average (185% of their mean size), with a mean error of +9.3.", {"for": ["Ti"], "about": "The local approximation can err more for a metal's oxo ions than for other species. On seven such reactions it was within 0.04 eV of canonical CCSD(T) for four, and off by 1.0, 2.2 and 2.3 powers of ten for the rest, the last being for HMnO₄'s pKa with no outer waters, which it puts at −2.0 against the canonical −4.3 (about 50% off)."}], "members": [{"member": "Ti", "note": "[TiO(H₂O)₅]²⁺ + C₃H₄O₄ ⇌ [TiO(C₃H₄O₄)(H₂O)₄]²⁺ + H₂O.", "ωB97M-V": -2.3, "PBE0-D3(BJ)": -1.7, "r²SCAN-D4": -1.8, "LC-ωPBE-D3(BJ)": -2.2}, {"member": "Zr", "note": "[Zr(OH)₂(H₂O)₆]²⁺ + C₃H₄O₄ ⇌ [Zr(C₃H₃O₄)(OH)(H₂O)₄]²⁺ + 3 H₂O.", "ωB97M-V": 5.2, "PBE0-D3(BJ)": 6.7, "r²SCAN-D4": 4.6, "LC-ωPBE-D3(BJ)": 7.3, "CCSD(T)": 6.1}, {"member": "Hf", "note": "[Hf(OH)₂(H₂O)₆]²⁺ + C₃H₄O₄ ⇌ [Hf(C₃H₂O₄)(H₂O)₆]²⁺ + 2 H₂O.", "ωB97M-V": 6.7, "PBE0-D3(BJ)": 7.2, "r²SCAN-D4": 6.1, "LC-ωPBE-D3(BJ)": 7.9}]}, {"quantity": "the product's shortest bond from the centre to that ligand, in Å", "methods_and_checks": ["B3LYP-D4 in C-PCM water, with no outer waters. Each species' form was chosen by ωB97M-V, allowing for outer waters, and so needn't be its lowest without them, or in another method."], "members": [{"member": "Ti", "note": "In [TiO(C₃H₄O₄)(H₂O)₄]²⁺.", "B3LYP-D4": 2.364}, {"member": "Zr", "note": "In [Zr(C₃H₃O₄)(OH)(H₂O)₄]²⁺.", "B3LYP-D4": 2.094}, {"member": "Hf", "note": "In [Hf(C₃H₂O₄)(H₂O)₆]²⁺.", "B3LYP-D4": 2.076}]}]}